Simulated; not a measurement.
{"formula": "MnPd3O6", "space_group": "Cmmm", "property": "magnetocrystalline anisotropy and orbital moments", "method": {"name": "r²SCAN with spin–orbit coupling, in the projected form, by second variation", "program": "dft", "known_error": "On insulators with first-row d³ or high-spin d⁵ ions in our tests, it missed the measured anisotropy by up to 0.35 meV per magnetic atom. On eight of those in the DFT code, second variation missed by up to 0.13 meV, which was half of that crystal's measured value, and gave the wrong sign for one with a tiny anisotropy. r²SCAN has no unique form for spins that can tilt. On 60 random magnets with small cells, in the DFT code but with older PAW data and coarser k-meshes, the spin–orbit part in its multicollinear form, which we trust less, differed from the projected form's by a median of 21%, and had the other sign for 6. In the projected form, second variation came within 10% of self-consistent runs for 56 of the 58 of those that had both."}, "notes": ["Spin–orbit coupling is added to the collinear state by second variation. In r²SCAN the spin moments within atomic spheres are Mn ±4.10 μB. This calculation leaves out the U, so its moments and gap differ from the ground state's. Without spin–orbit coupling, and on a rough k-mesh, the gap is about 0.2 eV.", "The anisotropy is for 0 K, and includes the dipolar energy. We haven't tested the orbital moments against measurements.", "The remaining notes are on the crystal's structure and ground state.", "In our tests on oxides, the gap in r²SCAN with a U missed measured ones by 0.5 eV on average, and was about as often too wide as too narrow.", "r²SCAN+U can choose the wrong magnetic order, or give one to a crystal that really has none."], "structure": {"cell": {"a": 7.15, "b": 9.997, "c": 3.125}, "sites": [["Mn", "2a", 0, 0, 0], ["Pd", "2b", 0.5, 0, 0], ["Pd", "4f", 0.25, 0.25, 0.5], ["O", "4j", 0, 0.1528, 0.5], ["O", "8p", 0.2088, 0.3732, 0]], "relaxed_in": "r²SCAN+U (U = 1.7 eV on Mn)", "starting_structure": "a calculated one, made by putting other elements into a structure from the Materials Project or the Crystallography Open Database and relaxing it with the learned potential PET-OMat"}, "values": {"anisotropy_constant_MJ_per_m3": 0.18, "anisotropy_energy_meV_per_magnetic_atom": 0.12, "easy_axis": "a", "hard_axis": "c", "direction_is_clear_of_the_known_error": false, "orbital_moments_μB": {"spins along a": {"Mn": -0.003}, "spins along b": {"Mn": -0.001}}}, "ground_state": {"method": "r²SCAN+U", "program": "dft", "energy_above_hull_meV_per_atom": 13, "magnetic_order": "antiferromagnetic"}, "notes_on_the_results": {"notes": ["In the calculated order, spins are opposed in all of the Mn–Mn pairs at 3.12 Å. The real crystal's pattern can be another.", "The easiest direction comes out as a. Spins along b cost 0.124 meV per magnetic atom more, and along c, the hardest, 0.260. The barrier between the first two is K = 0.178 MJ/m³, to within about 0.004 from the k-points and their smearing. In our tests on insulators semilocal functionals have missed by as much as this K, so which direction is easiest is in some doubt.", "In meV per magnetic atom, the energy along b less that along a is made of +0.125 from spin–orbit coupling in second variation and −0.001 from the dipolar fields between the atoms (without a sample's shape). Half the change in each element's spin–orbit energy is Mn +0.087, Pd +0.037, O −0.001. That splits what two elements cause together equally between them, and would add up to the first part if second order were exact.", "Orbital moments are means over a site's atoms, projected on orthogonalised (Löwdin) atomic orbitals, in second variation, and positive where parallel to the atom's spin.", "The dipolar part is summed over the spin density of the run without spin–orbit coupling. It leaves out each atom's field on itself, taking an atom to be all the points that lie nearest to it. With touching spheres as the atoms, it would be +0.012 meV per magnetic atom, in place of −0.001.", "In its projected form, r²SCAN sees the spin density only along the direction that is being tested, so a tilt of the spins away from that direction has no exchange field.", "The finest k-mesh has 600 points, with a smearing of 0.05 eV. The directions are compared by their free energies at that smearing. The PAW data and the cutoff, of 594 eV, are the defaults of the DFT code."]}, "run_times": {"this_property": ["r²SCAN single point (20 atoms, 75 k-points, spin-polarised): 36 s on 4 vCPUs (Intel Xeon).", "NumPy and SciPy, dipolar sum over the spin density: 22 s on 4 vCPUs (Intel Xeon).", "r²SCAN single point with force-theorem magnetic anisotropy, continued from the converged state (20 atoms, 75 k-points, 600-point k-mesh for the non-self-consistent bands, spin-polarised): 4.9 min on 4 vCPUs (Intel Xeon).", "Together these used 23 vCPU-minutes."]}}